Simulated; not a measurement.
{"material": "amorphous SiO₂/largely crystalline HfO₂ with an oxide layer of 75% Gd and 25% Ba", "family": "dipole layers between amorphous silica and largely crystalline hafnia", "design": {"dopant": "Ba", "codopant": "Gd", "share": 75}, "added_cations_1e14_per_cm2": {"Ba": 1.81, "Gd": 5.44}, "method": "Learned potentials made this structure. NEP89 quenched the two films, and PET-MAD relaxed them, and then, with every mass set to 25 u, melted the middle of the stack at 5000 K, held it at 3200 K for 4.5 ps, cooled it to 1400 K in 9 ps and then to 100 K, and relaxed it. r²SCAN in VASP at 420 eV (PAW, Γ point, dipole correction) then relaxed it for up to 12 steps, towards 0.12 eV/Å. Atoms tagged 0 stayed where the potentials put them, and those tagged 2 moved as one body. A threshold shift is the vacuum step of a blank, which is the same stack with a layer of HfO₂, less this stack's. The learned potential is poor for open 4f shells, so it melted Y in place of Gd, and only the DFT relaxation tells the two apart. There Gd is trivalent, with its 4f electrons held in the core, so their levels are left out of the gap. Our DFT code has no PAW file of Eu, Gd or Yb with 4f in the core, so VASP calculated these cells. The undoped ones are our DFT code's.", "check_against_measurements": "This method missed its check: for six elements, differences between mean shifts were 0.32 V off, where 0.25 was allowed and predicting no change gives 0.44. That supports a large change's direction, and not its size. The other quantities are unchecked. No measured shift was compared for Ba. Measured with Gd alone, in other stacks: about −0.35 V from a cap of unknown dose, though +0.11 V without the gate's silicon overlayer (Caraveo-Frescas et al., Applied Physics Letters, 2012).", "limits": "There is no silicon channel, gate metal or fixed charge, and the layer was put at the interface by hand. The potentials have no explicit long-range electrostatics. PET-MAD's energies favour large dipoles more than r²SCAN's do, so it probably exaggerates differences between layers. The slab's free faces can set its gap. The melt's height is fixed by an assumed volume for each oxide, which the added thickness mostly repeats.", "note": "This is one small glass. Its step scatters from glass to glass by 0.6 to 1.2 V, depending on the layer, so only the mean of many is a prediction. A state's shares are of its weight inside VASP's PAW spheres, and another division would give other shares.", "zero_of_the_shifts": "The blank only adds HfO₂ to HfO₂, which should shift nothing, yet its vacuum step lies 0.26 ± 0.05 V from that of the stack with no layer, for an unknown cause. So the zero of these shifts is unsure by about that much, and those from the blank were mostly more negative than the measured ones.", "threshold_shift_of_all_cells_V": {"mean": -0.857, "standard_error": 0.074, "cells": 128, "mean_from_the_stack_with_no_layer": -0.592}, "r2SCAN": {"vacuum_step_hafnia_less_silica_eV": -1.621, "slab_gap_eV": 3.804, "highest_filled_state_shares": {"O": 0.98, "Si": 0.01, "Hf": 0.0, "Ba": 0.01, "Gd": 0.0}, "lowest_empty_state_shares": {"O": 0.15, "Si": 0.0, "Hf": 0.85, "Ba": 0.0, "Gd": 0.0}, "threshold_shift_V": 0.077, "largest_force_left_eV_per_angstrom": 0.119, "dopants": {"Ba": {"effective_coordination_number": 4.3, "oxygen_bond_angstrom": 2.667, "share_of_its_oxygens_on_Si": 0.78, "share_of_its_oxygens_on_Hf": 0.22}, "Gd": {"effective_coordination_number": 5.4, "oxygen_bond_angstrom": 2.298, "share_of_its_oxygens_on_Si": 0.52, "share_of_its_oxygens_on_Hf": 0.52}}, "Si_O_Si_bridges": 42, "oxygens_on_one_Si": 13, "O_O_bonds": 0}, "structure_from_the_learned_potentials": {"cell_angstrom": [10.5, 10.5, 29.0], "elements": "O Si Si Si O O O Si O O O O O O O Si O O Si Si O O Si O O Si O O Si O Si O Si O Si O O O Si O O O O O Si Si O O O Si O O O O Si O O Si O O O O O Si O Si O Si Si Si O O O O O Hf O Hf O O Hf Hf Hf Hf Hf O O O Hf O O O O Hf O Hf O O O O O O O O O O O O O Hf O Hf Hf O Hf Hf O O O O Hf Hf O O O Hf O O Hf O Hf Hf Hf O O O Hf O O O O Hf O O O O Ba Gd O O Gd O O O O O Gd O Gd Gd Gd Ba O", "tags": "1110101001101010110001001000111010000111111011110110101010000101001110101111211111112121212222212212122212221221222111112111222111222211221221211111111111111111111", "positions_angstrom": [[9.837, 9.717, 14.272], [6.294, 9.581, 10.372], [1.433, 8.084, 11.88], [6.634, 8.382, 7.382], [4.585, 0.501, 13.193], [3.826, 2.789, 8.697], [4.809, 8.939, 10.717], [9.465, 2.589, 8.149], [0.504, 2.255, 7.686], [8.5, 2.954, 13.323], [0.418, 8.024, 10.638], [0.215, 10.23, 7.643], [5.135, 6.973, 12.776], [9.564, 5.928, 5.962], [6.066, 2.427, 12.458], [0.152, 10.073, 6.008], [0.328, 2.999, 11.514], [7.143, 4.635, 11.43], [8.408, 1.641, 5.713], [4.251, 2.934, 7.157], [5.741, 6.997, 7.384], [5.812, 0.671, 10.56], [5.97, 5.375, 7.304], [7.142, 5.053, 6.241], [5.361, 6.55, 10.307], [5.689, 0.572, 5.975], [8.088, 7.968, 6.838], [10.138, 7.206, 8.272], [10.387, 1.634, 10.766], [0.382, 5.113, 14.77], [6.05, 5.096, 10.278], [8.391, 1.663, 7.347], [3.607, 3.211, 10.196], [6.766, 9.087, 8.824], [2.854, 0.858, 6.02], [1.548, 0.157, 5.348], [4.211, 0.313, 5.305], [1.112, 0.973, 9.88], [9.96, 6.904, 9.86], [9.075, 7.1, 16.309], [4.742, 4.217, 10.818], [0.949, 1.286, 13.921], [2.248, 4.037, 10.116], [4.683, 4.481, 6.858], [0.268, 0.018, 13.189], [4.541, 7.514, 11.385], [2.883, 7.44, 11.502], [9.267, 2.148, 9.702], [3.076, 2.492, 6.095], [1.423, 5.852, 13.74], [8.475, 6.902, 10.356], [6.43, 4.784, 8.74], [7.269, 9.294, 11.601], [9.149, 4.119, 7.753], [10.09, 5.795, 16.29], [2.651, 0.53, 7.631], [0.144, 5.468, 10.361], [9.586, 7.378, 6.739], [9.504, 0.503, 5.314], [8.792, 3.213, 5.314], [6.974, 1.133, 5.124], [3.654, 2.018, 11.277], [6.045, 9.573, 6.469], [5.013, 1.28, 11.85], [5.433, 1.809, 7.011], [8.686, 4.574, 6.259], [9.917, 0.576, 11.887], [7.164, 3.603, 12.757], [1.034, 4.38, 11.093], [1.196, 0.878, 8.264], [6.493, 4.517, 13.953], [10.424, 8.464, 5.842], [6.665, 2.817, 18.099], [1.355, 5.185, 20.043], [10.201, 2.607, 18.25], [8.452, 6.753, 18.528], [10.207, 1.304, 22.061], [3.164, 3.822, 19.764], [4.993, 7.975, 20.237], [4.981, 5.166, 19.758], [5.117, 1.436, 18.155], [10.21, 3.986, 19.752], [1.367, 1.408, 17.867], [6.678, 9.303, 19.658], [6.707, 5.083, 23.449], [2.979, 5.2, 18.21], [4.958, 9.035, 23.814], [1.452, 2.667, 20.195], [4.958, 7.667, 22.343], [1.463, 9.551, 12.57], [3.202, 3.832, 21.864], [6.706, 6.55, 22.055], [10.21, 3.832, 21.866], [10.206, 5.081, 23.452], [3.204, 1.303, 22.058], [8.457, 1.416, 18.26], [4.954, 3.786, 23.814], [1.459, 9.031, 23.815], [1.61, 10.399, 19.409], [10.206, 6.551, 22.059], [4.727, 10.398, 19.427], [1.458, 3.785, 23.826], [1.456, 0.974, 23.876], [8.456, 0.978, 23.875], [8.531, 5.252, 19.974], [8.453, 6.229, 23.873], [6.714, 3.83, 21.866], [4.958, 0.976, 23.868], [4.998, 2.67, 20.167], [4.957, 2.417, 22.342], [6.714, 9.08, 21.86], [1.474, 6.617, 18.628], [1.456, 7.666, 22.341], [1.455, 6.228, 23.873], [8.457, 7.668, 22.341], [10.252, 9.47, 19.747], [6.804, 0.18, 18.086], [2.855, 6.013, 14.425], [3.224, 2.367, 18.239], [3.253, 7.753, 18.258], [10.206, 10.328, 23.446], [3.24, 9.106, 19.778], [10.291, 8.018, 18.377], [8.968, 4.567, 16.03], [3.208, 6.552, 22.059], [6.709, 10.332, 23.445], [10.209, 9.081, 21.859], [1.48, 7.942, 20.248], [6.761, 4.072, 19.768], [8.41, 7.977, 20.163], [1.456, 2.419, 22.35], [8.458, 2.421, 22.348], [3.206, 10.328, 23.445], [8.462, 3.786, 23.825], [1.098, 6.665, 16.508], [8.397, 2.678, 20.112], [3.205, 5.08, 23.45], [6.71, 1.302, 22.056], [4.941, 5.385, 16.49], [4.958, 6.228, 23.876], [8.46, 9.035, 23.816], [4.985, 6.431, 18.22], [3.206, 9.08, 21.858], [3.718, 3.349, 14.563], [6.958, 5.381, 18.071], [1.864, 0.011, 16.468], [8.008, 7.265, 12.695], [3.096, 1.285, 14.844], [1.468, 2.721, 16.221], [6.651, 7.848, 18.23], [0.187, 9.005, 16.287], [4.891, 1.2, 16.221], [1.753, 4.848, 12.491], [8.516, 10.485, 19.873], [10.025, 0.074, 17.786], [0.742, 7.168, 13.101], [10.006, 2.814, 15.016], [8.341, 1.872, 16.174], [2.816, 4.54, 16.133], [4.39, 4.906, 13.252], [6.855, 4.132, 16.218], [6.994, 0.471, 14.422], [10.203, 5.416, 18.026]]}, "structure_after_r2SCAN": {"cell_angstrom": [10.5, 10.5, 29.0], "elements": "O Si Si Si O O O Si O O O O O O O Si O O Si Si O O Si O O Si O O Si O Si O Si O Si O O O Si O O O O O Si Si O O O Si O O O O Si O O Si O O O O O Si O Si O Si Si Si O O O O O Hf O Hf O O Hf Hf Hf Hf Hf O O O Hf O O O O Hf O Hf O O O O O O O O O O O O O Hf O Hf Hf O Hf Hf O O O O Hf Hf O O O Hf O O Hf O Hf Hf Hf O O O Hf O O O O Hf O O O O Ba Gd O O Gd O O O O O Gd O Gd Gd Gd Ba O", "tags": "1110101001101010110001001000111010000111111011110110101010000101001110101111211111112121212222212212122212221221222111112111222111222211221221211111111111111111111", "positions_angstrom": [[9.84, 9.681, 14.141], [6.307, 9.644, 10.328], [1.473, 8.12, 11.805], [6.634, 8.382, 7.382], [4.671, 0.482, 13.088], [3.826, 2.789, 8.697], [4.807, 9.016, 10.639], [9.465, 2.589, 8.149], [0.504, 2.255, 7.686], [8.567, 3.023, 13.197], [0.465, 8.026, 10.57], [0.215, 10.23, 7.643], [5.208, 7.184, 12.797], [9.564, 5.928, 5.962], [6.122, 2.452, 12.387], [0.152, 10.073, 6.008], [0.366, 3.01, 11.511], [7.178, 4.652, 11.332], [8.408, 1.641, 5.713], [4.251, 2.934, 7.157], [5.741, 6.997, 7.384], [5.84, 0.74, 10.456], [5.97, 5.375, 7.304], [7.142, 5.053, 6.241], [5.388, 6.593, 10.358], [5.689, 0.572, 5.975], [8.088, 7.968, 6.838], [10.138, 7.206, 8.272], [10.391, 1.662, 10.748], [0.452, 5.148, 14.669], [6.058, 5.139, 10.251], [8.391, 1.663, 7.347], [3.598, 3.239, 10.178], [6.766, 9.087, 8.824], [2.854, 0.858, 6.02], [1.548, 0.157, 5.348], [4.211, 0.313, 5.305], [1.115, 0.986, 9.877], [9.955, 6.916, 9.85], [9.119, 7.155, 16.137], [4.73, 4.268, 10.762], [0.962, 1.251, 13.854], [2.232, 4.049, 10.058], [4.683, 4.481, 6.858], [0.273, 0.014, 13.093], [4.586, 7.628, 11.384], [2.933, 7.475, 11.488], [9.265, 2.182, 9.704], [3.076, 2.492, 6.095], [1.473, 5.921, 13.646], [8.477, 6.949, 10.366], [6.43, 4.784, 8.74], [7.249, 9.371, 11.589], [9.149, 4.119, 7.753], [10.151, 5.856, 16.103], [2.651, 0.53, 7.631], [0.107, 5.467, 10.345], [9.586, 7.378, 6.739], [9.504, 0.503, 5.314], [8.792, 3.213, 5.314], [6.974, 1.133, 5.124], [3.681, 2.061, 11.273], [6.045, 9.573, 6.469], [5.069, 1.319, 11.775], [5.433, 1.809, 7.011], [8.686, 4.574, 6.259], [9.892, 0.586, 11.835], [7.215, 3.632, 12.646], [1.036, 4.398, 11.05], [1.196, 0.878, 8.264], [6.56, 4.606, 13.799], [10.424, 8.464, 5.842], [6.768, 2.873, 17.926], [1.44, 5.246, 19.798], [10.272, 2.69, 18.005], [8.516, 6.827, 18.274], [10.302, 1.367, 21.785], [3.276, 3.922, 19.523], [5.079, 8.018, 19.964], [5.084, 5.219, 19.538], [5.22, 1.518, 17.978], [10.301, 4.064, 19.497], [1.471, 1.508, 17.728], [6.764, 9.361, 19.406], [6.802, 5.146, 23.174], [3.111, 5.342, 18.042], [5.054, 9.098, 23.538], [1.552, 2.721, 19.905], [5.054, 7.73, 22.068], [1.498, 9.596, 12.469], [3.298, 3.896, 21.588], [6.802, 6.614, 21.779], [10.306, 3.895, 21.591], [10.302, 5.144, 23.176], [3.3, 1.366, 21.782], [8.552, 1.478, 18.068], [5.049, 3.849, 23.538], [1.555, 9.095, 23.54], [1.708, 10.462, 19.223], [10.301, 6.614, 21.783], [4.817, 10.453, 19.195], [1.554, 3.848, 23.55], [1.551, 1.037, 23.6], [8.552, 1.041, 23.599], [8.635, 5.318, 19.708], [8.549, 6.293, 23.597], [6.809, 3.893, 21.59], [5.053, 1.039, 23.592], [5.085, 2.731, 19.929], [5.053, 2.48, 22.067], [6.81, 9.143, 21.585], [1.564, 6.698, 18.406], [1.552, 7.729, 22.065], [1.551, 6.291, 23.598], [8.553, 7.732, 22.066], [10.343, 9.544, 19.512], [6.892, 0.258, 17.885], [2.91, 6.098, 14.309], [3.343, 2.517, 17.996], [3.327, 7.853, 17.999], [10.302, 10.392, 23.171], [3.326, 9.179, 19.518], [10.372, 8.083, 18.175], [9.007, 4.636, 15.878], [3.304, 6.615, 21.783], [6.805, 10.395, 23.17], [10.304, 9.144, 21.584], [1.59, 8.002, 19.999], [6.866, 4.16, 19.531], [8.478, 8.039, 19.906], [1.552, 2.482, 22.074], [8.554, 2.484, 22.072], [3.301, 10.391, 23.17], [8.557, 3.849, 23.549], [1.159, 6.78, 16.309], [8.502, 2.75, 19.883], [3.301, 5.144, 23.174], [6.806, 1.366, 21.78], [5.014, 5.471, 16.288], [5.054, 6.292, 23.6], [8.556, 9.098, 23.541], [5.063, 6.511, 18.013], [3.302, 9.143, 21.583], [3.834, 3.413, 14.415], [7.009, 5.472, 17.874], [2.043, 0.076, 16.378], [8.006, 7.325, 12.695], [3.176, 1.323, 14.69], [1.566, 2.726, 16.054], [6.738, 7.939, 17.966], [0.37, 9.07, 16.099], [5.014, 1.317, 16.052], [1.786, 4.907, 12.41], [8.605, 10.54, 19.644], [10.153, 0.165, 17.606], [0.767, 7.231, 13.038], [10.052, 2.828, 14.897], [8.386, 1.886, 16.016], [2.87, 4.568, 15.99], [4.455, 5.022, 13.122], [6.89, 4.154, 16.017], [7.014, 0.363, 14.357], [10.327, 5.475, 17.805]]}, "run_times": ["melt and quench of 2 cells with the learned potential PET-MAD, 64 runs (163 atoms): 2,073 to 5,103 s each on 4 vCPUs (AMD EPYC, Intel Xeon).", "r²SCAN relaxation in VASP, 128 runs (163 atoms): 1,079 to 4,768 s each on 16 vCPUs (AMD EPYC, Intel Xeon).", "HSE06 single point in VASP, 4 runs (163 atoms): 1,829 to 2,457 s each on 16 vCPUs (AMD EPYC, Intel Xeon)."]}